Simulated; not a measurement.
{"formula": "La3Si2", "space_group": "P4/mbm", "property": "surface energy and work function", "of": {"face": "(0 0 1)", "terminations": ["LaSi2, with 2 La at 2.23 Å beneath it as cut", "2 La, with LaSi2 at 2.24 Å beneath it as cut"]}, "method": {"name": "r²SCAN on a slab", "program": "dft", "known_error": "In our r²SCAN tests on four faces of Fe and Ni, work functions were 0.25 to 1.0 eV too low, and Fe's mean surface energy matched measurement; other magnets' are untested."}, "notes": ["The slab was started in the crystal's magnetic order, and no other was tried at the face.", "The surface stress is rough: in our test on one face of a metal, it went from 0.8 to 1.9 N/m with the mesh and the thickness.", "The cut breaks 19.0 La–Si (3.23 to 3.30 Å) and 12.6 La–La (3.69 Å) bonds per nm², for the two new faces together.", "The slab's two sides differ, so its energy and stress are their means, and any pair of numbers is in the order of the terminations.", "The slab is bare and stoichiometric. A learned potential (PET-OMat) chose its cut and starting positions, from which r²SCAN relaxed it, with its middle held. A reconstruction may have been missed, and no other thickness was tried."], "caution": "The crystal's structure or ground state is in some doubt; see the notes after the results.", "structure": {"cell": {"a": 7.954, "c": 4.471}, "sites": [["La", "2a", 0, 0, 0], ["La", "4h", 0.1763, 0.6763, 0.5], ["Si", "4g", 0.3915, 0.8915, 0]], "relaxed_in": "r²SCAN", "starting_structure": "a calculated one from the Materials Project", "slab": {"atoms": 30, "thickness_A": 13.4, "surface_cell": {"a": 7.95, "b": 7.95, "gamma": 90.0}}}, "values": {"mean_surface_energy_J_per_m2": 1.01, "work_function_eV": [2.77, 3.01], "mean_tensile_surface_stress_averaged_over_directions_N_per_m": 1.5, "outer_atoms_move_out_from_slab_middle_A": [{"La": 0.49, "Si": -0.12}, {"La": -0.21}]}, "ground_state": {"method": "r²SCAN", "program": "dft", "energy_above_hull_meV_per_atom": 12, "magnetic_order": "ferromagnetic", "kind_of_order_is_decided_in_this_method": false}, "notes_on_the_results": {"notes": ["Another cut of this face gives 1.07 J/m².", "The remaining notes are on the crystal's structure and ground state.", "The magnetic order is undecided, since the lowest states are too close to rank with confidence. DFT often gives a metal weak moments that the real one lacks, so this one's may not be real."]}, "run_times": {"this_property": ["The learned potential PET-OMat, first guess at the structure, which DFT may not use (10 atoms): 9 s on 4 vCPUs (AMD EPYC).", "The learned potential PET-OMat, screening and relaxations of candidate slabs, 3 runs (at most 96 atoms): from 30 s (1 face) to 3.2 min (11 faces) on 16 vCPUs, summing to 4.5 min.", "r²SCAN relaxation in a fixed cell, 5 runs (spin-polarised, cell with vacuum): from 89 s (20 atoms, 36 k-points, 5 steps) to 3.1 min (30 atoms, 25 k-points, 6 steps) on 16 vCPUs (AMD EPYC), summing to 10 min.", "r²SCAN single point, 8 runs (spin-polarised): from 36 s (10 atoms, 819 k-points) to 2.4 min (30 atoms, 49 k-points, cell with vacuum) on 16 vCPUs, summing to 11 min.", "Together these used 7.0 vCPU-hours.", "These runs were for 5 cuts of its faces together."]}}